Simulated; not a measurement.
{"step": "CH3CHO* → CH3CO* + H*", "face": "IrSi(011)", "about": "Part of a network of reactions for the thermal atomic layer deposition of IrSi on itself. The slab was cut from the crystal at rev-vdW-DF2's lattice (a = 5.556, b = 3.295, c = 6.265 Å), and is 7.4 Å thick, with its lowest 50% of atoms held and Si outermost. In rev-vdW-DF2 it had the lowest surface energy, by only 1 to 3%, of 38 endings of 9 low-index faces that aren't polar, each in its smallest cell, at chemical potentials midway between those of the film's equilibria with its two neighbouring solids. In rev-vdW-DF2's tests of this slab with Cl, CO and an adatom, a finer k-mesh than the energies' moved an energy of adsorption by up to 0.03 eV (1.6%), and more held layers by 0.07 eV (4.1%), where the percentages are of those energies' mean size.", "method": "Plane-wave PAW DFT in our DFT code. rev-vdW-DF2 made the structures and vibrations, from starts that learned potentials proposed, and r²SCAN+rVV10, optB88-vdW and RPBE are single points on those structures. optB88-vdW is close kin to rev-vdW-DF2, so their agreement shows little, and RPBE has no dispersion, so it binds large fragments too weakly. A star marks what is adsorbed. Each fragment is alone in its cell on a clean face, where a film that grows is crowded and rough. Energies are electronic, with no zero-point energy unless they say so. The slab is Ir48Si48, with its lowest 48 atoms held, in a cell of 1.57 nm² by 25 Å, with a dipole correction. Its k-mesh is 2×2 shifted for structures and 2×2 shifted for energies, which are extrapolated from a Gaussian smearing of 0.2 eV. Each energy had a search for lower electronic states. rev-vdW-DF2's also tested for a magnet, and the other methods have spin only where it found one. Wavenumbers are with the slab held still, so by the reduced mass the stretch of a bond to one of its atoms is too low, by up to about half where that atom is much the lighter. Reactants and products are each at their lowest found, and apart, from runs that aren't among those timed here. Free molecules and solids were relaxed in rev-vdW-DF2 too, in cells and meshes of their own, and each method has one cutoff for them and the slab. Atoms count as bonded within 1.22 times the sum of their covalent radii plus 0.1 Å, and hollows of different stacking aren't told apart.", "search": "The learned potential PET-MAD began 18 scans and 40 guesses with the bonds half made, and refined the lowest, which it also tried at 24 other places. Another learned potential climbed from 32 copies of the lowest tops. DFT tried 4 of the lowest paths, and a lower one may exist. Moves between sites and conformers are taken to be faster than the step. One calculator jumped between all these structures, which is the likely cause of any warning on its trajectory's energy.", "known_errors": ["Against 15 barriers of small molecules on Ru, Rh, Ir and NiAl, derived from measurements (three are those of functionals that match molecular beams, one of them RPBE), the mean absolute error was 0.41 eV (46% of the mean size) in rev-vdW-DF2, 0.50 (55%) in r²SCAN+rVV10, 0.35 (39%) in optB88-vdW and 0.16 (18%) in RPBE. On average rev-vdW-DF2 put the 7 from the gas 0.56 eV (77%) too low, the 5 splittings on the surface 0.29 eV (31%) too low and the 3 recombinations 0.28 eV (22%) too high. In rev-vdW-DF2, 29 differences between them of over 0.2 eV (0.87 on average) were 58% off, and 86% had the right sign. So rev-vdW-DF2 missed our pass mark (0.2 eV and 25%, with differences under 50% off and 85% right in sign). RPBE met it. Trends between faces are barely tested. No measured case had a halogen, a precursor or a large ligand, or was on Mo or a silicide.", "A random 162 steps were searched again on PET-MAD alone, about three times as hard and from another seed. In rev-vdW-DF2 its top was over 0.1 eV lower (about 14% of a typical barrier) in 24, and that much higher in 11. Only 10 of the lower ones were converged saddles that lead to the products, and those were at most 0.5 eV lower.", "As a test of the program alone, VASP made r²SCAN+rVV10 single points on the same structures for 1099 steps of smaller fragments without spin. Its barriers differed from our DFT code's by a mean 0.004 eV (0.6% of their mean size), and by at most 0.03."], "outcome": "The top is a saddle that was converged on DFT's forces, with a negative curvature along its mode. DFT relaxations from its two sides gave the structures before and after it. Those could stop at 0.05 eV/Å, so either may be a shelf and no true minimum.", "top_above_the_reactants_eV": {"rev-vdW-DF2": 0.55, "r²SCAN+rVV10": 0.59, "optB88-vdW": 0.6, "RPBE": 0.6, "range": "0.05 eV, 9% of their mean size (0.05 eV without RPBE)"}, "top_above_the_free_molecule_eV": {"rev-vdW-DF2": -1.12, "r²SCAN+rVV10": -1.39, "optB88-vdW": -1.04, "RPBE": -0.19, "range": "1.20 eV, 128% of their mean size (0.35 eV without RPBE)", "signs": "agree"}, "reaction_energy_eV": {"rev-vdW-DF2": -0.11, "r²SCAN+rVV10": -0.23, "optB88-vdW": -0.02, "RPBE": -0.09, "range": "0.21 eV, 187% of their mean size (0.21 eV without RPBE)", "signs": "too near zero to tell"}, "rates": {"about": "By transition-state theory, at kT/h over the highest in free energy of the top and the two sides, with no tunnelling, diffusion or count of equivalent paths. Where two fragments meet, a constant is per site, and is to be multiplied by both coverages. The adsorbate's atoms vibrate harmonically on a rigid slab, with imaginary modes and those under 50 cm⁻¹ raised to that, which understates the entropy of what is loosely bound.", "°C": [200, 300, 400], "forward": {"rev-vdW-DF2_zero_point_change_to_the_top_eV": -0.14, "rev-vdW-DF2_prefactor_over_the_top_at_300_°C_per_s": "5.7e+12", "log10_rate_constant_per_s": {"rev-vdW-DF2": [8.4, 9.2, 9.8], "r²SCAN+rVV10": [7.9, 8.8, 9.4], "optB88-vdW": [7.8, 8.8, 9.4], "RPBE": [7.8, 8.7, 9.4], "range": [0.6, 0.5, 0.4], "range_without_RPBE": [0.6, 0.4, 0.4]}}, "backward": {"rev-vdW-DF2_zero_point_change_to_the_top_eV": -0.03, "rev-vdW-DF2_prefactor_over_the_top_at_300_°C_per_s": "2.3e+12", "log10_rate_constant_per_s": {"rev-vdW-DF2": [5.7, 6.9, 7.7], "r²SCAN+rVV10": [3.9, 5.4, 6.4], "optB88-vdW": [6.1, 7.2, 8.0], "RPBE": [5.3, 6.5, 7.4], "range": [2.2, 1.8, 1.6], "range_without_RPBE": [2.2, 1.8, 1.6]}}, "from_the_gas": {"about": "Of an ideal gas that is trapped at every collision, and then either leaves or takes this step, on 15 sites a nm².", "collisions_per_site_and_s_at_10_Pa": [12000.0, 11000.0, 10000.0], "log10_chance_per_collision": {"rev-vdW-DF2": [0.0, 0.0, 0.0], "r²SCAN+rVV10": [0.0, 0.0, 0.0], "optB88-vdW": [0.0, 0.0, 0.0], "RPBE": [-2.9, -3.2, -3.5], "range": [2.9, 3.2, 3.5], "range_without_RPBE": [0.0, 0.0, 0.0]}}}, "in_rev-vdW-DF2": {"apart": {"CH3CHO*": "C to 1 Ir and 1 Si; O to 1 Si", "CH3CO*": "C to 1 Ir and 1 Si; O to 1 Si", "H*": "H to 1 Ir"}, "along_the_path": {"before": {"eV_against_the_top_on_the_structures_mesh": -0.55, "parting_C5–H6_Å": 1.11, "bonded": "C to 1 Ir and 1 Si; O to 1 Si"}, "top": {"eV_against_the_top_on_the_structures_mesh": 0.0, "parting_C5–H6_Å": 1.65, "bonded": "C to 1 Ir and 1 Si; H to 1 Ir; O to 1 Si"}, "after": {"eV_against_the_top_on_the_structures_mesh": -0.12, "parting_C5–H6_Å": 2.33, "bonded": "C to 1 Ir and 1 Si; H to 1 Ir; O to 1 Si"}}, "at_the_top": {"bonds_to_the_slab_Å": {"C5–Ir(s)": [2.04], "C5–Si(s)": [2.4], "H6–Ir(s)": [1.69], "O7–Si(s)": [1.76]}, "own_bonds_Å": {"C1–H2": 1.11, "C1–H3": 1.1, "C1–H4": 1.1, "C1–C5": 1.5, "C5–O7": 1.34}, "bader_charge_e": -0.74, "bader_charges_e": {"C1": 0.04, "H2": 0.03, "H3": 0.04, "H4": 0.03, "C5": 0.5, "H6": -0.09, "O7": -1.28}, "work_function_eV": {"clean": 4.95, "with_it": 4.78}, "d_band_centre_of_the_bonded_atoms_when_clean_eV": -2.11, "largest_move_of_a_slab_atom_Å": 0.27, "wavenumbers_cm-1": "566i 128 184 217 259 315 425 530 649 671 929 976 1094 1187 1337 1398 1412 1652 2913 2986 3053", "structure_Å": "C1 0.00 0.00 2.37; H2 1.04 -0.17 2.71; H3 -0.67 -0.20 3.22; H4 -0.10 1.04 2.04; C5 -0.26 -0.96 1.25; H6 -1.86 -0.58 1.06; O7 -0.31 -2.24 1.64; Ir(s) 0.30 -0.74 -0.70; Si(s) 0.04 -3.05 0.12; Ir(s) -2.30 0.27 -0.34"}}, "notes": ["No barrier was sought between the gas and its adsorbed state."], "run_times": ["a search for a fragment's poses with the learned potential PET-MAD (103 atoms): 692 s on 16 vCPUs (AMD EPYC).", "a search for a step's saddles with the learned potential PET-MAD (103 atoms): 773 s on 16 vCPUs (Intel Xeon).", "rev-vdW-DF2 search for a saddle and its ends in our DFT code, with the learned potential PET-MAD choosing the steps, 2 runs (103 atoms): 764 to 2,166 s each on 16 vCPUs (AMD EPYC, Intel Xeon).", "rev-vdW-DF2 relaxation of a slab in our DFT code (96 atoms): 55 s on 16 vCPUs (AMD EPYC).", "rev-vdW-DF2 single point on a slab in our DFT code, with a search for lower electronic states, 3 runs (96 to 103 atoms): 29 to 278 s each on 16 vCPUs (AMD EPYC).", "r²SCAN+rVV10 single point on a slab in our DFT code, with a search for lower electronic states, 2 runs (96 to 103 atoms): 116 to 170 s each on 16 vCPUs (AMD EPYC).", "optB88-vdW single point on a slab in our DFT code, with a search for lower electronic states, 2 runs (96 to 103 atoms): 31 to 44 s each on 16 vCPUs (AMD EPYC).", "RPBE single point on a slab in our DFT code, with a search for lower electronic states, 2 runs (96 to 103 atoms): 21 to 31 s each on 16 vCPUs (AMD EPYC).", "searches for saddles and their ends with a learned potential, and not DFT (103 atoms): 27 s on one shared H100.", "rev-vdW-DF2 force constants of an adsorbate by finite differences in our DFT code, 2 runs (103 atoms): 491 to 528 s each on 16 vCPUs (AMD EPYC)."]}